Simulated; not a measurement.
{"formula": "YMg6Zr", "space_group": "P-6m2", "property": "orbital make-up of the electronic states", "method": {"name": "r²SCAN, with Löwdin's projections of the states", "program": "our DFT code", "known_error": "In our tests on 61 crystals, our DFT code and VASP agreed within 0.05 eV on a centre and 1 point on a share nine times in ten, but another choice of orbitals often changes a share by 10 to 60% of itself, and typically moves a centre by 0.1 eV, or by 0.3 for an early metal's d and 0.7 for a metal's p."}, "notes": ["Our DFT code projects the states on free atoms' orbitals, made orthogonal by Löwdin's method, and our own script averages over energy, so counts and shares are approximate.", "A shell's centre is the mean energy of the middle 80% of its filled states, over all its element's atoms, and its marks are the means around their 10% and 90% points. Its count includes its share of the bonds, so a formally empty shell has one too.", "Energies are from the Fermi level, and states are counted down to −17 eV. A shell may have gaps between its marks, so its centre is a mean and needn't be a level. Weight in a distant band can pull a mark far out, and the centre too.", "Densities of states are of both spins, and are converged to about 5%, except beside narrow peaks and in dips. Those at the Fermi level are averaged over about 0.1 eV, so beside a steep edge they take in its tail.", "The rest of the states lies in shells that aren't named, such as most elements' outer s, or in no orbital, as between the atoms. Most metals' empty p shells aren't projected on, so their neighbours' counts and shares take in part of that weight.", "The d shell of Y is wide enough to take in part of the neighbours' states, so its weight in the filled states and at the Fermi level can be too high."], "caution": "The crystal's structure or ground state is in some doubt; see the notes after the results.", "values": {"filled_shells": {"Y 4d": {"electrons_per_atom": 3.0, "centre_eV": -1.16, "lower_mark_eV": -3.0, "upper_mark_eV": -0.2}, "Zr 4d": {"electrons_per_atom": 3.9, "centre_eV": -0.99, "lower_mark_eV": -2.6, "upper_mark_eV": -0.2}}, "states_at_the_fermi_level_per_eV_per_atom": 0.59, "mean_states_per_eV_per_atom_in_ranges_from_the_fermi_level": {"−1.5 to 0 eV": 0.69, "−0.3 to 0 eV": 0.76, "0 to 0.3 eV": 0.51, "0 to 1.5 eV": 0.55}, "shares_at_the_fermi_level_percent": {"Y 4d": 33, "Zr 4d": 28, "the rest": 39}, "states_at_the_fermi_level_per_eV_per_atom_of_its_element": {"Y 4d": 1.58, "Zr 4d": 1.32}}, "structure": {"cell": {"a": 6.492, "c": 5.104}, "sites": [["Y", "1a", 0, 0, 0], ["Mg", "3j", 0.4978, 0.5022, 0], ["Mg", "3k", 0.829, 0.171, 0.5], ["Zr", "1d", "1/3", "2/3", 0.5]], "relaxed_in": "r²SCAN", "starting_structure": "a calculated one from the Alexandria database"}, "ground_state": {"method": "r²SCAN", "program": "our DFT code", "energy_above_hull_meV_per_atom": 43, "magnetic_order": "none"}, "notes_on_the_results": {"notes": ["Within 1.5 eV of the Fermi level the density of states, per eV and atom and averaged over about 0.1 eV, is highest (1.02) at −0.35 eV. It stays above half of that from −1.33 to +0.18 eV. Within 1.5 eV of the Fermi level it is lowest (0.39) at +1.20 eV.", "The remaining notes are on the crystal's structure and ground state.", "Another structure of this formula, one from the Materials Project in space group P4/mmm, lies 23 meV per atom below the crystal."]}, "run_times": {"this_property": ["Our DFT code, r²SCAN single point with density of states (8 atoms, 7×7×7 k-mesh, 1,872-point k-mesh for the density of states): 95 s on 4 vCPUs (Intel Xeon)."]}}